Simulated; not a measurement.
{"formula": "TmPO4", "space_group": "I4_1/amd", "property": "relaxed structure and ground state", "method": {"name": "LAK", "program": "VASP 6.6.1", "in_general": "The crystal is relaxed with density functional theory in VASP, a plane-wave PAW code, using LAK, a meta-GGA functional, with spin. DFT starts from a learned potential's guess (PET-MAD or PET-OMat) where that lies near the starting structure, and from the starting structure too where the guess goes far. A few collinear magnetic orders are tried wherever a moment survives, and the relaxation keeps the starting symmetry unless such an order lowers it. All this is at 0 K, for perfectly ordered crystals, without zero-point energy, spin–orbit coupling, a Hubbard U or long-range dispersion forces. VASP gives the energies, forces and stresses, and our own optimiser moves the atoms and the cell, with the stress corrected for the finite cutoff.", "caveats": ["Holding 4f in the core can leave false steps in formation energy against La and Lu, which keep it in the valence. We haven't measured them in LAK. A frozen 4f shell overstates the lanthanides' contraction. In our r²SCAN tests against measured cells, insulators' volumes were typically 2% too large with Pr or Nd and 1 to 2% too small with Dy to Tm, against 0.5% too large with Y, La or Lu.", "Our PAW files hold the 4f electrons of Tm in the core, as those of a trivalent ion, so its 4f moments and levels are left out unless a method treats that shell by name."]}, "notes": ["Tm is calculated as trivalent, with its 4f electrons held in the core, so their moment and levels are left out.", "Holding 4f in the core can leave false steps in formation energy against La and Lu, which keep it in the valence. We haven't measured them in LAK. A frozen 4f shell overstates the lanthanides' contraction. In our r²SCAN tests against measured cells, insulators' volumes were typically 2% too large with Pr or Nd and 1 to 2% too small with Dy to Tm, against 0.5% too large with Y, La or Lu."], "values": {"volume_Å3_per_atom": 11.62, "density_g_per_cm3": 6.28, "formation_energy_eV_per_atom": -3.333, "band_gap_eV": 6.95, "least_direct_gap_eV": 6.95, "magnetic_order_without_4f_moments": "none"}, "structure": {"origin_choice": 2, "cell": {"a": 6.829, "c": 5.981}, "sites": [["Tm", "4a", 0, 0.75, 0.125], ["P", "4b", 0, 0.25, 0.375], ["O", "16h", 0, 0.0743, 0.2139]], "relaxed_in": "LAK", "starting_structure": "a measured one from the Crystallography Open Database", "before_relaxation": {"space_group": "I4_1/amd", "origin_choice": 2, "cell": {"a": 6.829, "c": 5.98}, "sites": [["Tm", "4a", 0, 0.75, 0.125], ["P", "4b", 0, 0.25, 0.375], ["O", "16h", 0, 0.072, 0.213]]}}, "measured": ["Measured at an unlisted temperature: a = 6.829 Å and c = 5.980 Å (Ni et al., American Mineralogist 80, 21, 1995; COD 9001659). The relaxed volume is the same. In the measured cell, the relaxed fractional coordinates put every atom within 0.02 Å of its measured place."], "notes_on_the_results": {"notes": ["Relaxed TmPO₄: space group I4_1/amd, 12 atoms in the primitive cell, 11.62 Å³ per atom, 6.28 g/cm³", "Neighbours: Tm has 8 O (4 at 2.28 and 4 at 2.36 Å) [distorted TmO₈ triangular dodecahedron]. P has 4 O at 1.54 Å. O has 1 P at 1.54 Å and 2 Tm at 2.28 and 2.36 Å. The shortest Tm–Tm distance is 3.73 Å.", "Formation energy: −3.333 eV per atom, from hcp Tm (space group P6_3/mmc, with weak ferromagnetic 5d moments in LAK), black P (space group Cmce; measured enthalpies start from red P or else from white P, which lies higher) and O₂ molecules.", "Magnetism: no moments survive from a start with parallel spins. Tm's 4f moment is left out, since its 4f electrons are held in the core.", "Band gap (LAK): 6.95 eV, direct, at Γ."]}, "run_times": {"this_calculation": ["VASP, LAK single point, 2 runs (12 atoms): 99 s (144 k-points) and 1.9 min (32 k-points, spin-polarised, light settings) on 4 vCPUs (AMD EPYC).", "The learned potential PET-OMat, finite-difference Hessian to precondition DFT's relaxation (12 atoms): 10 s on 4 vCPUs (Intel Xeon).", "VASP, LAK relaxation (12 atoms, 32 k-points, 3 steps): 3.3 min on 4 vCPUs (AMD EPYC).", "VASP, LAK single point with band energies (12 atoms, 4×4×4 k-mesh, bands at 53 k-points): 4.6 min on 4 vCPUs (AMD EPYC).", "Together these used 46 vCPU-minutes."]}}